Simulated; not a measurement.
{"formula": "AgPd2F11", "space_group": "Ibam", "property": "Bader charges", "method": {"name": "r²SCAN+rVV10, with Bader's analysis of the density", "program": "our DFT code", "known_error": "In our tests on over 100 crystals, our DFT code's and VASP's mean charges of an element differed by 0.01 e in the median, and by about 0.3 e at most, in perchlorates, where our DFT code's match a calculation with all the electrons."}, "notes": ["Sites are numbered by element in the order of the structure's list, and are given only where an element's atoms differ by 0.05 e or more.", "A Bader charge is not an oxidation state: in a salt it's usually smaller, and in an alloy it also counts how the atoms share the space.", "Our own script averages the atoms' charges, and gives any maximum of the density on a bond between two like atoms of a non-metal or metalloid to those atoms."], "caution": "The crystal's structure or ground state is in some doubt; see the notes after the results.", "values": {"mean_charges_e": {"Ag": 1.41, "Pd": 1.96, "F": -0.48}, "charges_of_unlike_sites_e": {"F1": -0.6, "F2": -0.46, "F3": -0.45, "F4": -0.5}, "mean_basin_volumes_Å3": {"Ag": 18.0, "Pd": 10.3, "F": 14.7}}, "structure": {"cell": {"a": 7.914, "b": 10.209, "c": 10.497}, "sites": [["Ag", "4a", 0, 0, 0.25], ["Pd", "8j", 0.2226, 0.4102, 0], ["F", "4d", 0.5, 0, 0], ["F", "8j", 0.0683, 0.8312, 0], ["F", "16k", 0.1475, 0.3036, 0.131], ["F", "16k", 0.1943, 0.0316, 0.1289]], "relaxed_in": "r²SCAN+rVV10", "starting_structure": "a calculated one from the Alexandria database"}, "ground_state": {"method": "r²SCAN+rVV10", "program": "our DFT code", "energy_above_hull_meV_per_atom": 71, "magnetic_order": "none"}, "notes_on_the_results": {"notes": ["The basins leave out 6% of the cell, where the density is under 0.001 electrons per bohr³.", "The remaining notes are on the crystal's structure and ground state.", "In r²SCAN+rVV10, a gap as narrow as this crystal's is often half the real one, or less."]}, "run_times": {"this_property": ["Our DFT code, r²SCAN+rVV10 single point with Bader charges (28 atoms, 96 k-points): 18 s on 16 vCPUs (AMD EPYC)."]}}